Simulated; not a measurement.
{"formula": "ZrIn2", "space_group": "I4_1/amd", "property": "pair of antisites", "of": {"defect": "In and Zr on each other's sites", "charge": 0}, "method": {"name": "r²SCAN supercell, relaxed in a fixed cell", "program": "dft", "known_error": "It wasn't checked against measurement; in our tests larger cells changed it by up to 0.52 eV, and may change it by more where the two atoms aren't neighbours or leave their sites."}, "notes": ["Two nearby atoms of unlike elements, from among In and Zr, were exchanged in a supercell of 60 atoms that repeats every 9.9 Å, and all atoms were relaxed in the fixed cell.", "An element's sites are numbered in the order in which the structure lists them."], "values": {"energy_to_exchange_two_nearby_atoms_eV": 1.66}, "structure": {"origin_choice": 2, "cell": {"a": 4.406, "c": 27.369}, "sites": [["Zr", "8e", 0, 0.25, 0.2979], ["In", "8e", 0, 0.25, 0.1246], ["In", "8e", 0, 0.25, 0.787]], "relaxed_in": "r²SCAN", "starting_structure": "a calculated one from the Materials Project"}, "ground_state": {"method": "r²SCAN", "program": "dft", "energy_above_hull_meV_per_atom": 0, "magnetic_order": "none"}, "notes_on_the_results": {"notes": ["The cheapest pair is In1–Zr (3.06 Å), whose exchange takes 1.66 eV.", "The mean distance to the atoms that were nearest to each site goes from 3.14 to 3.14 Å with Zr on In1's site (3 Zr and 9 In, which end at 2.99 to 3.31 Å) and from 3.11 to 3.15 Å with In on Zr's site (1 Zr and 9 In, which end at 3.04 to 3.34 Å).", "A learned potential (PET-OMat) gave DFT its first guesses, and found no other low minimum by pushing the atoms around this pair, leaving aside any in which it goes back. Also relaxed: In1–Zr (3.04 Å), 0.20 eV higher; In2–Zr (3.13 Å), 0.49 eV higher; In2–Zr (3.20 Å), 0.64 eV higher. That comparison is only on the relaxation's coarser k-points."]}, "run_times": {"this_property": ["The learned potential PET-OMat, relaxations of a supercell with an antisite pair (60 atoms, 4 defect positions): 34 s on 16 vCPUs (AMD EPYC).", "r²SCAN relaxation in a fixed cell, 5 runs (60 atoms, 12 k-points): from 45 s to 77 s (both of those: 5 steps) on 16 vCPUs (AMD EPYC), summing to 5.0 min.", "r²SCAN single point, 10 runs: from 53 s (12 atoms, 600 k-points) to 4.4 min (60 atoms, 120 k-points) on 16 vCPUs (AMD EPYC), summing to 22 min.", "r²SCAN single point (12 atoms, 60 k-points): 26 s on 4 vCPUs (AMD EPYC).", "Together these used 7.5 vCPU-hours.", "Its runs, timed or not, include those on the perfect crystal."]}}